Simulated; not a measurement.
{"formula": "Bi2In4S9", "space_group": "P-3c1", "property": "point defect", "of": {"defect": "interstitial H"}, "method": {"name": "HSE06 supercell at one k-point, with the atoms held where r²SCAN left them after a search in PBEsol, and corrected for its size", "program": "VASP 6.6.1, with our DFT code for the band gap and the permittivities, and pydefect 0.10.1 for the correction", "known_error": "Hydrogen's levels were 0.09 eV from measured ones on average in eight semiconductors."}, "notes": ["Charges from +1 to −1 were calculated, in a supercell of 90 atoms whose images lie 11.7 Å apart. There, at one mean-value k-point, away from Γ, VASP relaxed twelve defect structures with PBEsol, and then, with r²SCAN, the best at each charge that the defect held. A relaxation stops, often at its first step in the second functional, once it is predicted to gain under 4 meV more in the first or 8 meV in the second, and that gain is counted. One that runs out of steps may have up to 50 meV left. The size correction (after Kumagai and Oba) uses a static permittivity of 25 to 29 by axis.", "Only its likeliest places were calculated, so a lower one may have been missed. Only the nearest neighbours are listed, so longer bonds may be left out.", "The remaining notes are on the crystal's structure and ground state.", "Without spin–orbit coupling, the gap in r²SCAN of a compound of Pb, Bi or Po can be far wider than the real one, as it is in PbTe and Bi₂Te₃.", "With spin–orbit coupling a gap in r²SCAN is usually too narrow, so it needn't be nearer the real one than the gap without."], "caution": "The crystal's structure or ground state is in some doubt; see the notes after the results.", "structure": {"cell": {"a": 6.765, "c": 18.208}, "sites": [["Bi", "4c", 0, 0, 0.146], ["In", "4d", "1/3", "2/3", 0.0199], ["In", "4d", "1/3", "2/3", 0.3154], ["S", "6f", 0.32, 0, 0.25], ["S", "12g", 0.0343, 0.3829, 0.919]], "relaxed_in": "r²SCAN", "starting_structure": "a calculated one from the Alexandria database"}, "values": {"host_band_gap_eV": 1.95, "stable_charges": [1, -1], "transition_levels": [{"charges": "+1/-1", "above_valence_band_eV": 1.63, "below_conduction_band_eV": 0.32}]}, "ground_state": {"method": "r²SCAN", "program": "our DFT code", "energy_above_hull_meV_per_atom": 54, "magnetic_order": "none"}, "notes_on_the_results": {"notes": ["VASP then ran HSE06 on four of the defect's structures and on the perfect cell, with the atoms held. Those are the states that were stable in r²SCAN or might become so, and the hybrid hasn't tested any other charge. The valence-band top is the perfect cell's highest level, moved by r²SCAN's step from its k-point to the true top, and the gap of 2.0 eV is HSE06's by our DFT code. These values leave out spin–orbit coupling, which narrows the ground state's gap by 0.22 eV.", "As the Fermi level rises through the gap, the defect's charge goes from +1 to −1. (+1/−1) lies 1.63 eV above the valence-band top and 0.32 eV below the conduction-band bottom. It takes more than one electron at once (negative U), and there the charge 0 lies 0.31 eV higher by a hydrogen-like estimate.", "Counting from the valence-band top, the study from r²SCAN's energies, in the same gap, has (+1/−1) at 1.54 eV.", "At a charge of +1, it has 1 S at 1.36 Å. At a charge of −1, it has 2 Bi at 1.96 to 2.19 Å.", "The remaining notes are on the crystal's structure and ground state.", "Another structure of this formula, a measured one (COD 2107395) in space group P2_1/m, lies 48 meV per atom below the crystal.", "The ground state's band edges weren't searched for again with spin–orbit coupling, so its gap with that may be too wide."]}, "run_times": {"this_property": ["Our DFT code, r²SCAN single point (30 atoms, 36 k-points): 20 s on 4 vCPUs (AMD EPYC).", "Our DFT code, HSE06 single point with band energies (30 atoms, 36 k-points, bands at 2 k-points): 3.6 min on 32 vCPUs (AMD EPYC).", "Our DFT code, r²SCAN single point with band energies (30 atoms, 36 k-points, bands at 4 k-points): 18 s on 16 vCPUs (AMD EPYC).", "Our DFT code, r²SCAN DFPT Γ-point phonons, permittivity and Born charges with their ground state (30 atoms, 36 k-points, further k-points of its own for the field's response): 2.3 min on 16 vCPUs (AMD EPYC).", "pydefect, finite-size charge corrections, 22 runs: 2 to 10 s each on 4 vCPUs, summing to 64 s.", "Its runs, timed or not, include those on the perfect crystal, and the semilocal search for the defect's structures."]}}